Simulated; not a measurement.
{"formula": "TlSrFe2Br8", "space_group": "P1", "property": "orbital make-up of the electronic states", "method": {"name": "r²SCAN+U+rVV10 (U = 2.5 eV on Fe), with Löwdin's projections of the states", "program": "our DFT code", "known_error": "In our tests on eleven compounds of Cr to Ni, VASP's U, which acts on other orbitals than our DFT code's, gave the d states 1 to 9 points more of the valence edge, in one made the lowest empty state another band's, and moved the d states' centre up by up to 0.4 eV and the anion's p down by up to 0.6 in the five where those were compared, while another choice of orbitals often changes a share by 10 to 60% of itself."}, "notes": ["Our DFT code projects the states on free atoms' orbitals, made orthogonal by Löwdin's method, and our own script averages over energy, so counts and shares are approximate.", "A shell's centre is the mean energy of the middle 80% of its filled states, over all its element's atoms, and its marks are the means around their 10% and 90% points. Its count includes its share of the bonds, so a formally empty shell has one too.", "Energies are from the valence-band top, and states are counted down to −12 eV, or −17 for Tl 6s, Tl 6p and Br 4p. A shell may have gaps between its marks, so its centre is a mean and needn't be a level. Weight in a distant band can pull a mark far out, and the centre too.", "The U lowers the filled states of the shell that it acts on and raises the empty ones, so these figures depend on its size.", "The shares of the highest filled and the lowest empty state are means over any states that are degenerate with them. Those within 0.3 eV can differ, since a flatter band nearby can outweigh that state.", "The rest of the states lies in shells that aren't named, such as most elements' outer s, or in no orbital, as between the atoms. Most metals' empty p shells aren't projected on, so their neighbours' counts and shares take in part of that weight.", "The empty d shell of Sr is projected on for the shares, and not for the counts.", "The d shell of Sr is wide enough to take in part of the neighbours' states, so its weight in the filled states can be too high.", "These states are calculated without spin–orbit coupling, which would split Br 4p and Tl 6p.", "The remaining notes are on the crystal's structure and ground state.", "In our tests on five chlorides and bromides, the gap in r²SCAN with a U was up to 1.5 eV too narrow.", "r²SCAN+U+rVV10 can choose the wrong magnetic order, or give one to a crystal that really has none.", "With a U, an order of the d orbitals can distort a crystal far more than it really does."], "caution": "The crystal's structure or ground state is in some doubt; see the notes after the results.", "structure": {"cell": {"a": 6.628, "b": 6.787, "c": 10.048, "alpha": 89.99, "beta": 89.09, "gamma": 63.16}, "sites": [["Tl", "1a", 0, 0, 0], ["Sr", "1a", 0.8641, 0.1121, 0.4337], ["Fe", "1a", 0.1588, 0.4681, 0.7086], ["Fe", "1a", 0.5956, 0.7378, 0.1709], ["Br", "1a", 0.1703, 0.8035, 0.6543], ["Br", "1a", 0.1738, 0.4388, 0.9384], ["Br", "1a", 0.2658, 0.0622, 0.2714], ["Br", "1a", 0.4652, 0.152, 0.6158], ["Br", "1a", 0.5472, 0.8297, 0.939], ["Br", "1a", 0.5907, 0.3813, 0.2083], ["Br", "1a", 0.8168, 0.4847, 0.629], ["Br", "1a", 0.9416, 0.7084, 0.276]], "relaxed_in": "r²SCAN+U+rVV10 (U = 2.5 eV on Fe)", "starting_structure": "a calculated one from the Alexandria database"}, "values": {"filled_shells": {"Tl 6s": {"electrons_per_atom": 2.0, "centre_eV": -4.02, "lower_mark_eV": -5.0, "upper_mark_eV": -1.2}, "Tl 6p": {"electrons_per_atom": 0.8, "centre_eV": null, "lower_mark_eV": null, "upper_mark_eV": -1.2}, "Fe 3d": {"electrons_per_atom": 6.1, "centre_eV": -5.0, "lower_mark_eV": -7.3, "upper_mark_eV": -1.2}, "Br 4p": {"electrons_per_atom": 5.5, "centre_eV": -2.3, "lower_mark_eV": -4.0, "upper_mark_eV": -1.1}}, "shares_within_0.3_eV_of_the_valence_band_top_percent": {"Fe 3d": 68, "Br 4p": 28, "Tl 6p": 1, "Sr 4d": 1, "Tl 6s": 1, "the rest": 1}, "shares_within_0.3_eV_of_the_conduction_band_bottom_percent": {"Fe 3d": 77, "Br 4p": 19, "Sr 4d": 1, "the rest": 2}, "shares_of_the_highest_filled_state_percent": {"Fe 3d": 66, "Br 4p": 30, "Tl 6s": 1, "Tl 6p": 1, "Sr 4d": 1, "the rest": 1}, "shares_of_the_lowest_empty_state_percent": {"Fe 3d": 74, "Br 4p": 22, "Sr 4d": 1, "the rest": 3}}, "ground_state": {"method": "r²SCAN+U+rVV10", "program": "our DFT code", "energy_above_hull_meV_per_atom": 84, "magnetic_order": "antiferromagnetic"}, "notes_on_the_results": {"notes": ["Part of Tl 6p lies far down, among the s bands, which pull its lower mark down to −14.5 eV, and can pull its centre too, which comes out at −4.15 eV, so neither is given as a value.", "The remaining notes are on the crystal's structure and ground state.", "The crystal's relaxation moved far from the starting structure.", "The crystal's relaxation began in space group P-3 with 12 atoms in the primitive cell, and didn't keep that symmetry.", "The electrons with a U may settle in several states, and this is the lowest that a search found in this cell."]}, "run_times": {"this_property": ["Our DFT code, r²SCAN+U+rVV10 single point with density of states, 2 runs (24 atoms, 45 k-points, 270-point k-mesh for the density of states, spin-polarised): 9.6 to 11 min each on 16 vCPUs (Intel Xeon).", "Of these, the runs added for the analysis of the shells (methods run: r²SCAN+U+rVV10) used 2.6 vCPU-hours.", "Of these, the runs added for the analysis of the band edges (methods run: r²SCAN+U+rVV10) used 3.0 vCPU-hours.", "A calculation may also rest on runs that weren't added for it."]}}